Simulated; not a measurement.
{"formula": "Ti2O3", "space_group": "R-3c", "property": "surface energy and work function", "of": {"face": "(0 0 0 1)", "termination": "Ti, with 3 O at 1.00 Å beneath it as cut"}, "method": {"name": "r²SCAN on a slab", "program": "dft", "known_error": "In our r²SCAN tests, work functions were 0.2 eV too low on average and up to 0.7 (37 faces of 16 crystals), and five elements' mean surface energies within 21% of measurement; compounds' are untested."}, "notes": ["The surface stress is rough: in our test on one face of a metal, it went from 0.8 to 1.9 N/m with the mesh and the thickness.", "The cut breaks 26.7 Ti–O (2.06 Å) and 4.4 Ti–Ti (2.59 Å) bonds per nm², for the two new faces together.", "The slab's atoms weren't shaken in DFT, so any distortion that orders the orbitals at the face may have been missed. In our tests with a U on six faces whose ions have a choice of orbitals, shaking lowered two surface energies, by 12 and 23%.", "The slab is bare and stoichiometric. A learned potential (PET-OMat) chose its cut and starting positions, from which r²SCAN relaxed it. A reconstruction may have been missed, and no other thickness was tried."], "caution": "Some of these results are doubtful; see the notes after them.", "values": {"surface_energy_J_per_m2": 1.84, "work_function_eV": 3.37, "tensile_surface_stress_averaged_over_directions_N_per_m": -0.1, "outer_atoms_move_out_from_slab_middle_A": {"Ti": -0.5}}, "measured": ["Measured on Ti2O3 (R-3c): work function 3.9 eV (single crystal, (10-12) face, UHV cleaved)."], "structure": {"cell": {"a": 5.097, "c": 13.752}, "sites": [["Ti", "12c", 0, 0, 0.1559], ["O", "18e", 0.3145, 0, 0.25]], "relaxed_in": "r²SCAN", "starting_structure": "a measured one from the Crystallography Open Database", "slab": {"atoms": 30, "thickness_A": 13.8, "surface_cell": {"a": 5.1, "b": 5.1, "gamma": 120.0}}}, "ground_state": {"method": "r²SCAN", "program": "dft", "energy_above_hull_meV_per_atom": 0, "magnetic_order": "none"}, "notes_on_the_results": {"notes": ["In r²SCAN+U (U = 1.4 eV on Ti) the crystal has a gap of 0.86 eV. Here it's relaxed and cut without the U, since our slabs can't be started from the orbitals that it fills with one. The slab's d or f electrons may still have settled in other orbitals than the crystal's, which isn't checked directly."]}, "run_times": {"this_property": ["The learned potential PET-OMat, first guess at the structure, which DFT may not use (10 atoms): 10 s on 4 vCPUs (AMD EPYC).", "The learned potential PET-OMat, screening and relaxations of candidate slabs, 3 runs (at most 112 atoms): from 37 s (1 face) to 3.8 min (13 faces) on 16 vCPUs (AMD EPYC), summing to 5.5 min.", "r²SCAN relaxation in a fixed cell, 3 runs (30 atoms, cell with vacuum): from 80 s (64 k-points, 5 steps) to 4.0 min (56 k-points, 8 steps) on 16 vCPUs (Intel Xeon), summing to 6.8 min.", "r²SCAN single point, 6 runs: from 13 s (10 atoms, 1,815 k-points) to 52 s (30 atoms, 110 k-points, cell with vacuum) on 16 vCPUs, summing to 3.1 min.", "Together these used 4.1 vCPU-hours.", "These runs were for 3 cuts of its faces together."]}}